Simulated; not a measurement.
{"formula": "In3AlAs4", "space_group": "P-43m", "property": "spin–orbit splittings at the band edges", "method": {"name": "r²SCAN with spin–orbit coupling", "program": "dft", "known_error": "In our tests on 11 semiconductors with no atom heavier than tellurium, r²SCAN's split-off energies were typically 5% under the measured ones (in Carrier and Wei, arXiv:cond-mat/0403409), while its gaps are usually too narrow, and its spin splittings have had only one test against measurement (Sakano et al., arXiv:1205.3005)."}, "notes": ["The bands, and so the gap, were made self-consistent with spin–orbit coupling, with no atom moved."], "caution": "The crystal's structure or ground state is in some doubt; see the notes after the results.", "structure": {"cell": {"a": 5.972}, "sites": [["In", "3c", 0, 0.5, 0.5], ["Al", "1a", 0, 0, 0], ["As", "4e", 0.2391, 0.2391, 0.2391]], "relaxed_in": "r²SCAN+rVV10", "starting_structure": "an ordered model of a disordered alloy, made by putting other elements into a structure from the Materials Project or the Crystallography Open Database and relaxing it with the learned potential PET-OMat"}, "values": {"r²SCAN_gap_without_the_coupling_eV": 0.77, "r²SCAN_gap_with_the_coupling_eV": 0.67, "valence_top_at": "Γ", "conduction_bottom_at": "Γ", "valence_split_off_energy_eV": 0.32, "valence_spin_splitting_meV": 0, "conduction_spin_splitting_meV": 0, "conduction_spin_splitting_coefficient_α_eV_Å": "under 0.05"}, "ground_state": {"method": "r²SCAN+rVV10", "program": "dft", "energy_above_hull_meV_per_atom": 8, "magnetic_order": "none"}, "notes_on_the_results": {"notes": ["Without the coupling, the valence edge at Γ is a threefold level. With it, the edge there is fourfold, counting spins, and a twofold level lies 325 meV lower, which is the split-off energy.", "Without the coupling, the conduction edge isn't a threefold level that lies clear of the other bands, so it gets no split-off energy.", "Spins at the valence edge: the band's two branches lie within 1 meV of each other. At Γ the level is fourfold, or nearly, so no one linear coefficient describes it.", "Spins at the conduction edge: the band's two branches lie within 1 meV of each other. Near Γ they have no splitting that is linear in k, or one with a coefficient under 0.05 eV Å.", "The remaining notes are on the crystal's structure and ground state.", "At its size, the gap in r²SCAN+rVV10 is typically 20 to 40% too narrow, by our tests, and can be under half the real one."]}, "run_times": {"this_property": ["r²SCAN single point, 2 runs (8 atoms): 5 s (54 k-points) and 7 s (256 k-points) on 4 vCPUs (AMD EPYC).", "r²SCAN single point with band energies, 2 runs (8 atoms, 108 k-points): 5 s (bands at 3 k-points) and 12 s (bands at 51 k-points) on 4 vCPUs (AMD EPYC).", "r²SCAN+SOC single point with band energies (8 atoms, 5×5×5 k-mesh, with a search for the band edges over many further k-points): 16 s on 16 vCPUs (AMD EPYC).", "Together these used 6.2 vCPU-minutes."]}}